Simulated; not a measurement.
{"material": "In₀.₀₆₂₅Ga₀.₉₃₇₅As₀.₀₆₂₅P₀.₅Sb₀.₄₃₇₅/Ge on Ge(110)", "family": "junctions between semiconductors of different families", "design": {"substrate": "Ge", "face": "110", "first": "In0.0625Ga0.9375As0.0625P0.5Sb0.4375", "second": "Ge"}, "junction": "In₀.₀₆₂₅Ga₀.₉₃₇₅As₀.₀₆₂₅P₀.₅Sb₀.₄₃₇₅/Ge on Ge(110)", "substrate": "Ge", "face": "110", "method": "VASP. Each layer is strained to the substrate's lattice and relaxed in r²SCAN+rVV10. Its band edges are HSE06's, plus the shift that spin–orbit coupling gives the valence edge in r²SCAN. A superlattice of the two, relaxed in r²SCAN, lines them up. An alloy's conduction edge is the centre of its lowest unfolded valley. Its valence edge comes from the centre of its cell's three top levels, split again by the standard three-band formula, with its parents' calculated splitting under this strain and the cell's own strength of spin–orbit coupling.", "check_against_measurements": {"summary": "Against 14 measured junctions between families, the barrier for holes missed by 0.38 eV on average and by up to 0.75. Ten have germanium or its tin alloy as one side, six of them from one laboratory, and all ten steps came out too large in size. Only two join a III–V to a II–VI, and both came out about 0.2 eV too small. The other two, with silicon and copper chloride, came out 0.6 eV too small, and silicon-rich layers were left out of these rules after that was seen. Ten were measured on (001), where the offset depends on the interface's make-up, and all were calculated on (110). Barriers for electrons missed by 0.34 on average, their changes were no better than predicting none, and the gaps weren't scored.", "properties": {"barrier for holes": {"bar": "missed, with values 0.38 eV off on average against a bar of 0.34, though its error in a change is 0.17 where predicting no change has 0.49", "least_change_taken_as_resolved": "0.65 eV"}}, "failed": {"barrier for electrons": "an error in a change of 0.34 eV, against a bar of 0.17 and 0.33 for predicting no change"}}, "limits": "The atoms are at rest and the interfaces abrupt. Each layer is taken as coherent and uniform, whether or not it could be grown so. This method's gaps are mostly too small, by up to about 0.3 eV in cubic III–V compounds, 0.5 in cubic II–VI ones and 0.9 in ZnO, so it can close a narrow gap that is really open. Real interfaces between families mix and dope each other, which is left out. Against the centre of the top levels in cells of 256 atoms, in r²SCAN without spin–orbit coupling, an alloy's valence edge was mostly within 0.04 eV, but up to 0.12 too low in alloys of very unlike anions, whose highest, partly localised level lay up to 0.18 above it. The small cell also mixes the valleys, so the conduction edge can lie 0.3 eV above the cell's lowest level, and is then uncertain by about 0.1.", "definition": "A barrier is the step in energy that a carrier meets in passing from the first layer into the second, as the mean of the superlattice's two interfaces. For electrons it is the second layer's conduction edge less the first's, and for holes the first layer's valence edge less the second's.", "barriers_eV": {"HSE06": {"electrons": -0.133, "holes": -0.246}, "HSE06 with spin–orbit coupling": {"electrons": -0.133, "holes": -0.233}}, "alignment_as_calculated": "of type I, with both carriers in the second layer, though its smaller barrier is near enough to zero for the method's error to change the type", "first_layer": {"material": "In0.0625Ga0.9375As0.0625P0.5Sb0.4375", "cell": "one special quasirandom structure of 32 atoms", "unstrained_a_by_Vegards_law_A": 5.771, "mean_strain_in_plane_percent": -2.1, "strain_along_growth_axis_percent": 1.22, "mean_tensile_stress_in_plane_GPa": -3.1, "mean_bond_lengths_A": {"Ga–As": 2.473, "Ga–P": 2.374, "Ga–Sb": 2.585, "In–P": 2.487, "In–Sb": 2.72}, "band_gap_eV": {"HSE06": 1.192, "HSE06 with spin–orbit coupling": 1.082}, "HSE06_valleys_above_conduction_edge_eV": {"X": [0.48, 0.47, 0.0], "Δ": [0.4, 0.41, 0.03], "L": [0.46, 0.49, 0.11, 0.08], "Γ": [0.25]}, "splitting_of_top_two_valence_bands_from_its_parents_under_this_strain_eV": 0.139, "small_cells_own_highest_level_above_the_valence_edge_eV": 0.023, "structure_before_relaxing": {"cell_A": [[7.99, 0.0, 0.0], [0.0, 11.3, 0.0], [0.0, 0.0, 8.266]], "symbols": ["In", "Sb", "Ga", "As", "Ga", "P", "Ga", "P", "Ga", "P", "Ga", "P", "Ga", "P", "Ga", "P", "Ga", "Sb", "Ga", "Sb", "Ga", "Sb", "Ga", "Sb", "Ga", "Sb", "Ga", "Sb", "Ga", "P", "Ga", "P"], "positions_A": [[0.0, 0.0, 1.033], [0.0, 1.412, 3.1], [1.998, 2.825, 3.1], [1.998, 4.238, 1.033], [0.0, 0.0, 5.166], [0.0, 1.412, 7.233], [1.998, 2.825, 7.233], [1.998, 4.238, 5.166], [0.0, 5.65, 1.033], [0.0, 7.062, 3.1], [1.998, 8.475, 3.1], [1.998, 9.888, 1.033], [0.0, 5.65, 5.166], [0.0, 7.062, 7.233], [1.998, 8.475, 7.233], [1.998, 9.888, 5.166], [3.995, 0.0, 1.033], [3.995, 1.412, 3.1], [5.993, 2.825, 3.1], [5.993, 4.238, 1.033], [3.995, 0.0, 5.166], [3.995, 1.412, 7.233], [5.993, 2.825, 7.233], [5.993, 4.238, 5.166], [3.995, 5.65, 1.033], [3.995, 7.062, 3.1], [5.993, 8.475, 3.1], [5.993, 9.888, 1.033], [3.995, 5.65, 5.166], [3.995, 7.062, 7.233], [5.993, 8.475, 7.233], [5.993, 9.888, 5.166]]}, "structure_after_relaxing": {"cell_A": [[7.99, 0.0, 0.0], [0.0, 11.3, 0.0], [0.0, 0.0, 8.261]], "symbols": ["In", "Sb", "Ga", "As", "Ga", "P", "Ga", "P", "Ga", "P", "Ga", "P", "Ga", "P", "Ga", "P", "Ga", "Sb", "Ga", "Sb", "Ga", "Sb", "Ga", "Sb", "Ga", "Sb", "Ga", "Sb", "Ga", "P", "Ga", "P"], "positions_A": [[0.149, 0.054, 0.879], [0.045, 1.444, 3.217], [1.997, 3.108, 3.185], [1.947, 4.31, 0.983], [0.04, -0.127, 5.293], [0.102, 1.424, 7.069], [1.887, 2.946, 7.127], [1.948, 4.345, 5.212], [0.082, 5.879, 1.033], [0.082, 7.099, 3.137], [1.896, 8.576, 3.121], [2.002, 9.695, 1.0], [0.129, 5.817, 5.173], [0.048, 7.097, 7.202], [1.988, 8.458, 7.21], [1.965, 9.784, 5.204], [3.806, -0.16, 1.035], [3.893, 1.338, 3.134], [5.935, 2.867, 3.094], [6.034, 4.286, 0.957], [3.987, -0.27, 5.179], [3.951, 1.344, 7.207], [6.161, 2.687, 7.189], [6.0, 4.317, 5.206], [3.903, 5.738, 0.847], [3.977, 7.052, 3.129], [6.16, 8.444, 3.276], [5.957, 9.74, 1.026], [3.829, 5.687, 5.334], [3.938, 7.104, 7.183], [5.996, 8.326, 7.106], [6.05, 9.792, 5.227]]}}, "second_layer": {"material": "Ge", "cell": "four atoms", "unstrained_a_by_Vegards_law_A": 5.65, "mean_strain_in_plane_percent": 0.0, "strain_along_growth_axis_percent": -0.0, "mean_tensile_stress_in_plane_GPa": -0.1, "mean_bond_lengths_A": {"Ge–Ge": 2.447}, "band_gap_eV": {"HSE06": 0.812, "HSE06 with spin–orbit coupling": 0.716}, "HSE06_valleys_above_conduction_edge_eV": {"L": [-0.0, -0.0, 0.0, 0.0], "Γ": [0.09], "Δ": [0.24, 0.24, 0.24], "X": [0.44, 0.44, 0.44]}, "r2SCAN_splitting_of_top_two_valence_bands_eV": 0.0, "structure_before_relaxing": {"cell_A": [[3.995, 0.0, 0.0], [0.0, 5.65, 0.0], [0.0, 0.0, 3.995]], "symbols": ["Ge", "Ge", "Ge", "Ge"], "positions_A": [[0.0, 0.0, 0.999], [0.0, 1.412, 2.996], [1.998, 2.825, 2.996], [1.998, 4.238, 0.999]]}, "structure_after_relaxing": {"cell_A": [[3.995, 0.0, 0.0], [0.0, 5.65, 0.0], [0.0, 0.0, 3.995]], "symbols": ["Ge", "Ge", "Ge", "Ge"], "positions_A": [[0.0, 0.0, 0.999], [0.0, 1.412, 2.996], [1.998, 2.825, 2.996], [1.998, 4.238, 0.999]]}}, "superlattice_before_relaxing": {"cell_A": [[7.99, 0.0, 0.0], [0.0, 11.3, 0.0], [0.0, 0.0, 32.502]], "symbols": ["In", "Sb", "Ga", "As", "Ga", "P", "Ga", "P", "Ga", "P", "Ga", "P", "Ga", "P", "Ga", "P", "Ga", "Sb", "Ga", "Sb", "Ga", "Sb", "Ga", "Sb", "Ga", "Sb", "Ga", "Sb", "Ga", "P", "Ga", "P", "In", "Sb", "Ga", "As", "Ga", "P", "Ga", "P", "Ga", "P", "Ga", "P", "Ga", "P", "Ga", "P", "Ga", "Sb", "Ga", "Sb", "Ga", "Sb", "Ga", "Sb", "Ga", "Sb", "Ga", "Sb", "Ga", "P", "Ga", "P", "Ge", "Ge", "Ge", "Ge", "Ge", "Ge", "Ge", "Ge", "Ge", "Ge", "Ge", "Ge", "Ge", "Ge", "Ge", "Ge", "Ge", "Ge", "Ge", "Ge", "Ge", "Ge", "Ge", "Ge", "Ge", "Ge", "Ge", "Ge", "Ge", "Ge", "Ge", "Ge", "Ge", "Ge", "Ge", "Ge", "Ge", "Ge", "Ge", "Ge", "Ge", "Ge", "Ge", "Ge", "Ge", "Ge", "Ge", "Ge", "Ge", "Ge", "Ge", "Ge", "Ge", "Ge", "Ge", "Ge", "Ge", "Ge", "Ge", "Ge", "Ge", "Ge", "Ge", "Ge"], "positions_A": [[0.149, 0.054, 0.879], [0.045, 1.444, 3.217], [1.997, 3.108, 3.185], [1.947, 4.31, 0.983], [0.04, 11.173, 5.293], [0.102, 1.424, 7.069], [1.887, 2.946, 7.127], [1.948, 4.345, 5.212], [0.082, 5.879, 1.033], [0.082, 7.099, 3.137], [1.896, 8.576, 3.121], [2.002, 9.695, 1.0], [0.129, 5.817, 5.173], [0.048, 7.097, 7.202], [1.988, 8.458, 7.21], [1.965, 9.784, 5.204], [3.806, 11.14, 1.035], [3.893, 1.338, 3.134], [5.935, 2.867, 3.094], [6.034, 4.286, 0.957], [3.987, 11.03, 5.179], [3.951, 1.344, 7.207], [6.161, 2.687, 7.189], [6.0, 4.317, 5.206], [3.903, 5.738, 0.847], [3.977, 7.052, 3.129], [6.16, 8.444, 3.276], [5.957, 9.74, 1.026], [3.829, 5.687, 5.334], [3.938, 7.104, 7.183], [5.996, 8.326, 7.106], [6.05, 9.792, 5.227], [0.149, 0.054, 9.14], [0.045, 1.444, 11.478], [1.997, 3.108, 11.446], [1.947, 4.31, 9.244], [0.04, 11.173, 13.554], [0.102, 1.424, 15.33], [1.887, 2.946, 15.388], [1.948, 4.345, 13.473], [0.082, 5.879, 9.294], [0.082, 7.099, 11.398], [1.896, 8.576, 11.382], [2.002, 9.695, 9.261], [0.129, 5.817, 13.434], [0.048, 7.097, 15.463], [1.988, 8.458, 15.471], [1.965, 9.784, 13.465], [3.806, 11.14, 9.296], [3.893, 1.338, 11.395], [5.935, 2.867, 11.355], [6.034, 4.286, 9.218], [3.987, 11.03, 13.44], [3.951, 1.344, 15.468], [6.161, 2.687, 15.45], [6.0, 4.317, 13.467], [3.903, 5.738, 9.108], [3.977, 7.052, 11.39], [6.16, 8.444, 11.537], [5.957, 9.74, 9.287], [3.829, 5.687, 13.595], [3.938, 7.104, 15.444], [5.996, 8.326, 15.367], [6.05, 9.792, 13.488], [7.99, 0.0, 17.521], [7.99, 1.412, 19.518], [1.998, 2.825, 19.518], [1.998, 4.238, 17.521], [7.99, 0.0, 21.516], [7.99, 1.412, 23.513], [1.998, 2.825, 23.513], [1.998, 4.238, 21.516], [7.99, 0.0, 25.511], [7.99, 1.412, 27.509], [1.998, 2.825, 27.509], [1.998, 4.238, 25.511], [7.99, 0.0, 29.506], [7.99, 1.412, 31.504], [1.998, 2.825, 31.504], [1.998, 4.238, 29.506], [7.99, 5.65, 17.521], [7.99, 7.062, 19.518], [1.998, 8.475, 19.518], [1.998, 9.888, 17.521], [7.99, 5.65, 21.516], [7.99, 7.062, 23.513], [1.998, 8.475, 23.513], [1.998, 9.888, 21.516], [7.99, 5.65, 25.511], [7.99, 7.062, 27.509], [1.998, 8.475, 27.509], [1.998, 9.888, 25.511], [7.99, 5.65, 29.506], [7.99, 7.062, 31.504], [1.998, 8.475, 31.504], [1.998, 9.888, 29.506], [3.995, 0.0, 17.521], [3.995, 1.412, 19.518], [5.993, 2.825, 19.518], [5.993, 4.238, 17.521], [3.995, 0.0, 21.516], [3.995, 1.412, 23.513], [5.993, 2.825, 23.513], [5.993, 4.238, 21.516], [3.995, 0.0, 25.511], [3.995, 1.412, 27.509], [5.993, 2.825, 27.509], [5.993, 4.238, 25.511], [3.995, 0.0, 29.506], [3.995, 1.412, 31.504], [5.993, 2.825, 31.504], [5.993, 4.238, 29.506], [3.995, 5.65, 17.521], [3.995, 7.062, 19.518], [5.993, 8.475, 19.518], [5.993, 9.888, 17.521], [3.995, 5.65, 21.516], [3.995, 7.062, 23.513], [5.993, 8.475, 23.513], [5.993, 9.888, 21.516], [3.995, 5.65, 25.511], [3.995, 7.062, 27.509], [5.993, 8.475, 27.509], [5.993, 9.888, 25.511], [3.995, 5.65, 29.506], [3.995, 7.062, 31.504], [5.993, 8.475, 31.504], [5.993, 9.888, 29.506]]}, "superlattice_after_relaxing": {"cell_A": [[7.99, 0.0, 0.0], [0.0, 11.3, 0.0], [0.0, 0.0, 32.502]], "symbols": ["In", "Sb", "Ga", "As", "Ga", "P", "Ga", "P", "Ga", "P", "Ga", "P", "Ga", "P", "Ga", "P", "Ga", "Sb", "Ga", "Sb", "Ga", "Sb", "Ga", "Sb", "Ga", "Sb", "Ga", "Sb", "Ga", "P", "Ga", "P", "In", "Sb", "Ga", "As", "Ga", "P", "Ga", "P", "Ga", "P", "Ga", "P", "Ga", "P", "Ga", "P", "Ga", "Sb", "Ga", "Sb", "Ga", "Sb", "Ga", "Sb", "Ga", "Sb", "Ga", "Sb", "Ga", "P", "Ga", "P", "Ge", "Ge", "Ge", "Ge", "Ge", "Ge", "Ge", "Ge", "Ge", "Ge", "Ge", "Ge", "Ge", "Ge", "Ge", "Ge", "Ge", "Ge", "Ge", "Ge", "Ge", "Ge", "Ge", "Ge", "Ge", "Ge", "Ge", "Ge", "Ge", "Ge", "Ge", "Ge", "Ge", "Ge", "Ge", "Ge", "Ge", "Ge", "Ge", "Ge", "Ge", "Ge", "Ge", "Ge", "Ge", "Ge", "Ge", "Ge", "Ge", "Ge", "Ge", "Ge", "Ge", "Ge", "Ge", "Ge", "Ge", "Ge", "Ge", "Ge", "Ge", "Ge", "Ge", "Ge"], "positions_A": [[0.152, 0.035, 0.887], [0.061, 1.334, 3.29], [2.005, 3.004, 3.282], [1.969, 4.244, 1.115], [0.04, 11.093, 5.377], [0.097, 1.345, 7.154], [1.882, 2.866, 7.183], [1.948, 4.273, 5.28], [0.093, 5.816, 1.141], [0.09, 7.044, 3.214], [1.908, 8.53, 3.16], [2.043, 9.714, 1.037], [0.133, 5.752, 5.237], [0.048, 7.025, 7.256], [1.993, 8.378, 7.253], [1.965, 9.711, 5.257], [3.823, 11.224, 0.915], [3.89, 1.239, 3.152], [5.945, 2.738, 3.128], [6.018, 4.238, 1.037], [3.989, 10.947, 5.213], [3.952, 1.273, 7.234], [6.161, 2.618, 7.22], [6.008, 4.239, 5.221], [3.898, 5.693, 0.948], [3.971, 6.99, 3.219], [6.153, 8.374, 3.328], [5.939, 9.761, 1.113], [3.834, 5.608, 5.408], [3.943, 7.024, 7.254], [5.996, 8.252, 7.155], [6.052, 9.717, 5.282], [0.146, -0.014, 9.24], [0.056, 1.377, 11.589], [2.003, 3.05, 11.474], [1.946, 4.233, 9.279], [0.02, 11.091, 13.662], [0.038, 1.283, 15.517], [1.846, 2.835, 15.413], [1.94, 4.257, 13.504], [0.08, 5.796, 9.328], [0.084, 7.024, 11.412], [1.893, 8.505, 11.395], [2.006, 9.63, 9.29], [0.123, 5.745, 13.436], [0.019, 7.058, 15.445], [1.989, 8.417, 15.48], [1.954, 9.703, 13.465], [3.809, 11.073, 9.331], [3.888, 1.267, 11.436], [5.939, 2.783, 11.404], [6.035, 4.202, 9.263], [3.99, 10.932, 13.469], [3.98, 1.321, 15.44], [6.166, 2.702, 15.59], [6.016, 4.232, 13.518], [3.905, 5.655, 9.174], [3.965, 6.964, 11.459], [6.154, 8.35, 11.565], [5.954, 9.667, 9.332], [3.839, 5.598, 13.674], [3.972, 7.063, 15.509], [5.999, 8.388, 15.469], [6.048, 9.709, 13.496], [8.006, 0.02, 17.503], [7.988, 1.508, 19.448], [1.999, 2.92, 19.431], [1.973, 4.284, 17.381], [7.994, 0.078, 21.438], [7.994, 1.489, 23.437], [1.999, 2.905, 23.47], [2.003, 4.305, 21.457], [7.991, 0.077, 25.425], [7.982, 1.486, 27.412], [1.994, 2.891, 27.477], [1.995, 4.32, 25.477], [7.998, 0.084, 29.403], [8.022, 1.537, 31.34], [2.006, 2.938, 31.469], [2.011, 4.34, 29.463], [7.993, 5.732, 17.434], [7.987, 7.13, 19.461], [1.993, 8.524, 19.482], [1.984, 9.869, 17.454], [7.99, 5.706, 21.458], [7.993, 7.137, 23.458], [1.996, 8.556, 23.474], [2.002, 9.961, 21.468], [7.989, 5.738, 25.476], [7.98, 7.136, 27.499], [1.99, 8.546, 27.498], [1.991, 9.958, 25.486], [7.994, 5.72, 29.511], [8.025, 7.091, 31.55], [2.005, 8.526, 31.484], [1.998, 9.981, 29.493], [3.989, -0.068, 17.623], [4.0, 1.499, 19.492], [5.994, 2.932, 19.478], [6.022, 4.274, 17.434], [3.994, 0.088, 21.487], [3.992, 1.487, 23.487], [5.992, 2.896, 23.48], [5.989, 4.304, 21.49], [3.992, 0.068, 25.474], [4.0, 1.49, 27.459], [5.992, 2.911, 27.454], [5.992, 4.323, 25.463], [3.982, 0.098, 29.464], [3.944, 1.43, 31.508], [5.966, 2.81, 31.363], [5.973, 4.325, 29.451], [3.996, 5.684, 17.43], [4.005, 7.124, 19.435], [6.005, 8.547, 19.47], [6.012, 9.875, 17.426], [3.998, 5.721, 21.444], [3.992, 7.142, 23.441], [5.993, 8.551, 23.461], [5.991, 9.967, 21.464], [3.994, 5.736, 25.444], [4.0, 7.157, 27.437], [5.995, 8.572, 27.476], [5.996, 9.964, 25.462], [3.986, 5.747, 29.42], [3.96, 7.075, 31.457], [5.988, 8.411, 31.393], [5.986, 9.976, 29.492]]}, "run_times": ["r²SCAN+rVV10 relaxation of a strained layer in VASP, 2 runs (4 to 32 atoms): 65 to 3,362 s each on 16 vCPUs (AMD EPYC, Intel Xeon).", "r²SCAN and HSE06 levels of a strained layer in VASP, 2 runs (4 to 32 atoms): 246 to 3,333 s each on 16 vCPUs (Intel Xeon).", "r²SCAN levels of a strained layer, without and with spin–orbit coupling, in VASP, 2 runs (4 to 32 atoms): 62 to 1,179 s each on 16 vCPUs (AMD EPYC, Intel Xeon).", "r²SCAN relaxation of the superlattice in VASP (128 atoms): 4,323 s on 60 vCPUs (AMD EPYC)."]}